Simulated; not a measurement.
{"material": "amorphous B₃₂Ti₃₀Ta₂₃W₁₅", "nominal_atomic_percent": {"B": 32.0, "Ta": 23.0, "Ti": 30.0, "W": 15.0}, "how_its_cells_were_made": "The learned potential PET-MAD-S 1.6 cooled 6 melts of about 100 atoms (starting temperature 4400 to 4500 K) at 120 K/ps, with its pressure corrected to DFT's, to 45% of their starting temperature, and then to 300 K in a few ps. VASP, in r²SCAN at one k-point, without spin, then relaxed each glass's atoms and volume at 0 K. So fast a quench leaves more disorder than a real glass has, and the composition may really crystallise or unmix.", "cell": "Number 5 of 6. One cell's values scatter about the glass's.", "atoms_in_the_cell": {"B": 31, "Ta": 23, "Ti": 30, "W": 15}, "structure": {"method": "A learned potential's quench, relaxed in r²SCAN by VASP.", "cubic_cell_side_angstrom": 11.095, "positions_angstrom": {"B": [[8.43, 7.7, 6.98], [2.44, 2.99, 9.41], [5.11, 10.54, 1.48], [10.07, 7.91, 1.4], [5.14, 3.89, 1.88], [6.02, 6.27, 9.02], [7.8, 9.9, 4.66], [3.29, 5.15, 6.13], [1.65, 4.56, 5.34], [9.57, 3.2, 1.44], [5.29, 0.77, 2.67], [9.59, 10.33, 4.93], [6.58, 10.28, 7.96], [8.87, 6.32, 3.59], [6.32, 4.48, 4.84], [0.57, 5.11, 0.27], [8.09, 2.65, 9.94], [8.42, 2.1, 2.27], [9.91, 6.41, 6.67], [10.15, 7.44, 3.06], [3.84, 1.08, 6.92], [1.39, 8.6, 6.7], [3.33, 7.46, 8.62], [3.72, 0.1, 2.33], [10.42, 5.87, 8.29], [3.42, 8.59, 4.31], [6.62, 1.87, 10.52], [5.07, 7.47, 8.16], [10.64, 0.42, 4.37], [2.7, 1.78, 10.7], [2.22, 1.04, 6.1]], "Ta": [[3.91, 6.06, 1.85], [1.07, 8.35, 4.47], [3.36, 10.68, 10.93], [1.33, 6.27, 7.08], [3.81, 5.15, 8.5], [0.33, 10.6, 6.42], [2.02, 0.81, 8.49], [6.33, 2.57, 3.53], [4.48, 9.93, 8.29], [10.44, 4.11, 6.71], [6.59, 3.94, 8.94], [9.54, 5.55, 1.58], [3.82, 1.4, 4.45], [0.78, 2.34, 4.78], [1.82, 9.13, 8.81], [5.96, 8.34, 1.3], [8.58, 10.1, 6.97], [1.01, 6.81, 1.85], [3.26, 8.82, 2.12], [5.24, 5.06, 10.99], [6.3, 8.61, 6.22], [3.63, 7.61, 6.38], [5.36, 10.0, 3.85]], "Ti": [[7.33, 0.03, 1.92], [8.8, 9.3, 0.2], [5.25, 7.09, 4.0], [4.61, 7.84, 10.35], [2.25, 1.85, 1.93], [7.64, 3.17, 6.41], [8.03, 5.86, 5.49], [7.26, 8.36, 8.89], [6.23, 10.66, 10.43], [2.34, 3.17, 7.0], [1.76, 10.87, 3.67], [0.45, 2.76, 0.04], [10.63, 1.51, 2.43], [3.13, 10.16, 6.01], [9.05, 1.2, 0.12], [0.91, 4.15, 2.55], [5.08, 3.13, 6.44], [0.76, 8.99, 0.37], [4.0, 4.17, 4.0], [10.48, 6.93, 10.36], [10.36, 10.58, 9.14], [7.56, 6.46, 10.88], [6.71, 5.49, 2.65], [4.54, 2.02, 9.15], [10.13, 2.14, 8.75], [9.01, 3.79, 3.74], [10.24, 9.8, 2.74], [10.88, 5.77, 4.49], [10.41, 8.19, 7.95], [7.88, 8.22, 2.92]], "W": [[8.35, 0.95, 4.26], [7.38, 3.52, 0.89], [8.24, 5.89, 8.23], [9.6, 1.49, 6.35], [4.84, 1.83, 0.87], [5.8, 5.76, 6.69], [2.54, 6.32, 4.16], [2.79, 4.04, 0.27], [0.94, 4.56, 9.16], [9.44, 8.16, 5.1], [6.06, 0.42, 6.11], [9.51, 4.35, 10.08], [2.21, 6.67, 10.41], [7.31, 1.22, 8.43], [0.69, 0.31, 0.08]]}}, "density": {"method": "The volume that VASP's r²SCAN gave after the learned potential's quench.", "known_error": "Against 31 measured amorphous metals it was 3% high on average, and its root-mean-square error in a change was 9%.", "g_per_cm3": 10.6}, "resistivity": {"method": "Calculated by the Kubo–Greenwood formula, in r²SCAN without spin, by our plane-wave PAW DFT code, at 500 eV on a shifted 3×3×3 mesh. The formula's delta function is broadened to a half-width of 0.1 eV at 1/e of its height. The conductivity is averaged over the axes. The structure is VASP's relaxed one, with no thermal motion, so the temperature enters only by the Fermi function. Spin–orbit coupling, localisation beyond the cell, and a real sample's impurities, voids and surfaces are left out.", "known_error": "It narrowly missed our bar on 93 measured amorphous metals with under 40% of Mn, Fe and Co. It was about 10% low on average, and the root-mean-square error of the logarithm was 26% (32% among films), against 53% for one constant. By a split made afterwards, the 71 that are based on transition metals give 21% against 28%, with 83% of clearly different pairs in the right order, where our bar is 85%. All ten that measure over 300 µΩ cm came out at 0.4 to 0.7 of that. Only one of the 93 held nitrogen, and none was a boride or phosphide of an early transition metal.", "cautions": ["Some of these results are doubtful; see the notes after them."], "at_300_k_microohm_cm": 195.0, "at_other_broadenings_microohm_cm": {"0.05 eV": 214.0, "0.2 eV": 189.0, "0.4 eV": 182.0}, "notes_on_the_results": {"cautions": ["In this cell, the program found no broadening at which the conductivity is level at 300 K.", "Among the checked alloys that were calculated at 100 to 200 µΩ cm, one constant did as well as this method (22%), so a small difference from another such alloy may not be real."]}}, "density_of_states": {"method": "Our sums over the same levels, in r²SCAN without spin, by our plane-wave PAW DFT code, each broadened by exp(−x²/s²) with s = 0.15 eV, and counting both spins.", "known_error": "It wasn't checked against measurements. A measured Sommerfeld coefficient is larger than the bare one, by the electrons' coupling to vibrations and spins.", "at_the_fermi_level_per_ev_and_atom": 0.58}, "run_times": ["r²SCAN ground state and Kubo–Greenwood sums in our DFT code (99 atoms): 181 s on 16 vCPUs (AMD EPYC)."]}